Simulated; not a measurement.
{"formula": "Ba2NH", "space_group": "R-3m", "property": "point defect", "of": {"defect": "C on N's site"}, "method": {"name": "r²SCAN supercell at one k-point, searched from several starting structures in PBEsol, relaxed in VASP, given its energies by single points in our DFT code, corrected for its size, and set against HSE06's band edges", "program": "VASP 6.6.1 for the supercells' structures, with our DFT code for their energies, our DFT code for the band edges and the permittivity, our DFT code for the search for higher spins, and pydefect 0.10.1 for the correction", "known_error": "Twenty-four acceptors' levels were 0.26 eV from measured ones on average, and mostly too deep; formation energies were 0.5 eV off for Schottky and Frenkel pairs, nearly all in halides, and a like calculation of neutral oxygen vacancies was 0.8 eV off. All those tests but the oxygen vacancies' had VASP's energies for the supercells, and not our DFT code's. For those energies the cells weren't relaxed again in our DFT code, which would usually change the energies only slightly."}, "notes": ["Charges from +3 to −1 were calculated, in a supercell of 48 atoms whose images lie 10.8 Å apart. There, at one mean-value k-point, away from Γ, VASP relaxed 20 defect structures with PBEsol, and then, with r²SCAN, the best at each charge that the defect held. A relaxation stops, often at its first step in the second functional, once it is predicted to gain under 4 meV more in the first or 8 meV in the second, and that gain is counted. One that runs out of steps may have up to 50 meV left. The size correction (after Kumagai and Oba) uses a static permittivity of 15 to 105 by axis.", "The remaining notes are on the crystal's structure and ground state.", "A real form can lie above another if it is made at high pressure or temperature. DFT can also misrank two forms, as r²SCAN puts rutile above anatase, and hcp Co above bcc.", "The gap in r²SCAN is typically 20 to 30% too narrow, by our tests."], "caution": "Some of these results are doubtful; see the notes after them.", "structure": {"cell": {"a": 4.008, "c": 20.714}, "sites": [["Ba", "6c", 0, 0, 0.2609], ["N", "3a", 0, 0, 0], ["H", "3b", 0, 0, 0.5]], "relaxed_in": "r²SCAN", "starting_structure": "a measured one from the Crystallography Open Database"}, "values": {"host_band_gap_eV": 1.98, "stable_charges": null, "transition_levels": [{"charges": "+3/+2", "above_valence_band_eV": null, "below_conduction_band_eV": null}, {"charges": "+2/+1", "above_valence_band_eV": null, "below_conduction_band_eV": null}, {"charges": "+1/0", "above_valence_band_eV": null, "below_conduction_band_eV": null}], "formation_energy_with_fermi_level_at_valence_band_top_eV": {"+3": null, "+2": null, "+1": null, "0": 1.38}, "formation_energy_with_fermi_level_in_mid_gap_eV": null, "growth_for_these_energies": {"favours_the_defect": "most", "chemical_potentials_from_elements_at_0_K_eV": {"C": -0.55, "N": -1.55}, "in_equilibrium_with": ["solid BaH₂ from the Materials Project", "solid Ba₂N from the Materials Project", "solid BaCN₂ from our own calculations"]}, "unpaired_electrons": {"+3": 2, "+2": null, "+1": null, "0": 1}}, "ground_state": {"method": "r²SCAN", "program": "our DFT code", "energy_above_hull_meV_per_atom": 13, "magnetic_order": "none"}, "notes_on_the_results": {"notes": ["Aligned by the mean electrostatic potential, HSE06's valence-band top lies 0.47 eV below r²SCAN's, and its conduction-band bottom 0.20 eV above r²SCAN's, whose gap is 1.31 eV with the supercell's settings. Unless it is said below, a deep level stays put while those edges move, so its depth changes by that edge's shift.", "The formation energies and levels are from single points in our DFT code with r²SCAN, at the same k-point, on the structures that VASP relaxed: the perfect cell's and the defect's at charges of +3, +2, +1, 0 and −1. The elements' energies are our DFT code's too, as the chemical potentials are. The structures, the spins and the orbitals that decide which states count are VASP's. So are r²SCAN's own gap and band edges above.", "It isn't known whether the defect can turn negative.", "At a charge of 0, with one unpaired electron and 84% of the atoms' spin on six Ba, it has 1 N at 1.28 Å and 5 Ba at 2.56 to 2.87 Å, where N had 6 Ba at 2.76 Å (of which 1 Ba is now 3.79 Å away), and lies 0.6 Å off the site, and one N atom has moved 3.5 Å towards the defect's site. At a charge of +1, with two unpaired electrons and 53% of the atoms' spin on one C, two Ba and one N, it has 1 N at 1.26 Å and 5 Ba at 2.60 to 2.90 Å, where N had 6 Ba at 2.76 Å (of which 1 Ba is now 3.79 Å away), and lies 0.6 Å off the site, and one N atom has moved 3.5 Å towards the defect's site. At a charge of +2, with one unpaired electron and 37% of the atoms' spin on one C and one N, it has 1 N at 1.24 Å and 5 Ba at 2.65 to 2.95 Å, where N had 6 Ba at 2.76 Å (of which 1 Ba is now 3.81 Å away), and lies 0.6 Å off the site, and one N atom has moved 3.5 Å towards the defect's site. At a charge of +3, with two unpaired electrons and 54% of the atoms' spin on one C, two Ba and one N, it has 1 N at 1.22 Å and 3 Ba at 2.71 to 2.93 Å, where N had 6 Ba at 2.76 Å (of which 3 Ba are now 3.02 to 3.82 Å away), and lies 0.6 Å off the site, and one N atom has moved 3.6 Å towards the defect's site.", "Where a closed shell's last filled and first empty orbitals lay close in energy and were at least partly localised, our DFT code relaxed it in r²SCAN both without spin and as a triplet. For the charge of +3, where they lay 0.34 eV apart, the triplet was then relaxed in VASP too, and there it lies 0.50 eV lower than the closed shell once the spread carriers have moved with the band edges (0.10 eV lower before), and so takes its place. No state with opposed spins and no net moment was sought.", "This method gives each carrier all of its band edge's move from r²SCAN to HSE06, or none of it, though a carrier may really take a part. Carriers in a wide orbital are given all of it, which raises the calculated state by 0.4 eV at a charge of −1, and may be too much. So the energy at a charge of −1 turns on that, and isn't settled. That leaves the list of stable charges unsettled.", "These numbers aren't settled, and are only for information. With the Fermi level at the valence-band top, the formation energy came out at 3.42 eV at a charge of −1.", "H₂ and N₂ are taken as no richer than at 1000 K and 1 bar, and all else is at 0 K. With the Fermi level near enough to the valence-band top its energy is below zero, so it would form until it had pushed the Fermi level back.", "The charges +2 and +1 came out stable by no more than this method's error, so they may not all be stable. No charge more positive than +3 was calculated, though it may reach one, so a level may be missing, and the formation energy too high. Each charge's spin was chosen at a k-point that splits degenerate levels, and in PBEsol unless another came close there or a triplet was run as above, so a higher one may be the true one. Only the nearest neighbours are listed, so longer bonds may be left out.", "With two or more holes, this defect may have a lower structure than the search found, since the atoms around it can then bond or move in more ways than were tried. So the values that this is likeliest to change aren't given, and the others are for the structures that were found.", "The remaining notes are on the crystal's structure and ground state.", "The crystal lies 13 meV per atom above another structure of this formula, one from OQMD in space group P-3m1."]}, "run_times": {"this_property": ["Our DFT code, r²SCAN single point, 2 runs (4 atoms): 6 s (108 k-points) and 7 s (400 k-points) on 4 vCPUs (AMD EPYC).", "Our DFT code, HSE06 single point with band energies (4 atoms, 196 k-points, bands at 5 k-points): 43 s on 16 vCPUs (AMD EPYC).", "Our DFT code, r²SCAN single point with band energies (4 atoms, 196 k-points, bands at 4 k-points): 6 s on 4 vCPUs (AMD EPYC).", "Our DFT code, r²SCAN DFPT Γ-point phonons, permittivity and Born charges with their ground state (4 atoms, 196 k-points, further k-points of its own for the field's response): 27 s on 4 vCPUs (AMD EPYC).", "Our DFT code, r²SCAN DFPT Γ-point phonons with their ground state (4 atoms, 784 k-points): 12 s on 16 vCPUs (AMD EPYC).", "pydefect, finite-size charge corrections, 24 runs: 2 to 5 s each on 4 vCPUs (AMD EPYC), summing to 59 s.", "Our DFT code, r²SCAN relaxation of a supercell's atoms, to compare its spins, 2 runs (48 atoms, 1 k-point): 99 s (5 steps) and 4.1 min (spin-polarised, 7 steps) on 4 vCPUs (Intel Xeon).", "Our DFT code, r²SCAN single point, 6 runs (48 atoms, 1 k-point): from 18 s to 68 s (spin-polarised, charged cell) on 4 vCPUs (Intel Xeon), summing to 3.9 min.", "Its runs, timed or not, include those on the perfect crystal, and any on an element, but not those behind its hull of competing phases."]}}